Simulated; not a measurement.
{"material": "amorphous SiO₂/largely crystalline HfO₂ with an oxide layer of 75% B and 25% P", "family": "dipole layers between amorphous silica and largely crystalline hafnia", "design": {"dopant": "P", "codopant": "B", "share": 75}, "added_cations_1e14_per_cm2": {"B": 5.44, "P": 1.81}, "method": "Learned potentials made this structure. NEP89 quenched the two films, and PET-MAD relaxed them, and then, with every mass set to 25 u, melted the middle of the stack at 5000 K, held it at 3200 K for 4.5 ps, cooled it to 1400 K in 9 ps and then to 100 K, and relaxed it. r²SCAN at 500 eV (PAW, Γ point, dipole correction) then relaxed it for up to 12 steps, towards 0.12 eV/Å. Atoms tagged 0 stayed where the potentials put them, and those tagged 2 moved as one body. The undoped stacks' and crystalline oxides' values were calculated beforehand in the DFT code, with the same PAW files. A threshold shift is the vacuum step of a blank, which is the same stack with a layer of HfO₂, less this stack's. In trials with P alone, no chain of bonds joined the silica to the hafnia in 3 of 16 cells. The shift of such a cell is that of two separate faces with the oxide between them, and not of a bonded gate stack.", "check_against_measurements": "This method missed its check: for six elements, differences between mean shifts were 0.32 V off, where 0.25 was allowed and predicting no change gives 0.44. That supports a large change's direction, and not its size. The other quantities are unchecked. No measured shift was compared for B. No measured shift was compared for P.", "limits": "There is no silicon channel, gate metal or fixed charge, and the layer was put at the interface by hand. The potentials have no explicit long-range electrostatics. PET-MAD's energies favour large dipoles more than r²SCAN's do, so it probably exaggerates differences between layers. The slab's free faces can set its gap. The melt's height is fixed by an assumed volume for each oxide, which the added thickness mostly repeats.", "note": "This is one small glass. Its step scatters from glass to glass by 0.6 to 1.2 V, depending on the layer, so only the mean of many is a prediction. A state's shares are as the DFT code divides it among the atoms, and another division would give other shares.", "zero_of_the_shifts": "The blank only adds HfO₂ to HfO₂, which should shift nothing, yet its vacuum step lies 0.26 ± 0.05 V from that of the stack with no layer, for an unknown cause. So the zero of these shifts is unsure by about that much, and those from the blank were mostly more negative than the measured ones.", "threshold_shift_of_all_cells_V": {"mean": -0.31, "standard_error": 0.099, "cells": 124, "mean_from_the_stack_with_no_layer": -0.061}, "r2SCAN": {"vacuum_step_hafnia_less_silica_eV": -1.776, "slab_gap_eV": 4.427, "highest_filled_state_shares": {"O": 0.93, "Si": 0.0, "Hf": 0.03, "P": 0.0, "B": 0.03}, "lowest_empty_state_shares": {"O": 0.4, "Si": 0.0, "Hf": 0.6, "P": 0.0, "B": 0.0}, "threshold_shift_V": 0.256, "largest_force_left_eV_per_angstrom": 0.107, "dopants": {"B": {"effective_coordination_number": 3.13, "oxygen_bond_angstrom": 1.387, "share_of_its_oxygens_on_Si": 0.22, "share_of_its_oxygens_on_Hf": 0.67}, "P": {"effective_coordination_number": 3.96, "oxygen_bond_angstrom": 1.539, "share_of_its_oxygens_on_Si": 0.0, "share_of_its_oxygens_on_Hf": 0.88}}, "Si_O_Si_bridges": 46, "oxygens_on_one_Si": 4, "O_O_bonds": 0}, "structure_from_the_learned_potentials": {"cell_angstrom": [10.5, 10.5, 29.0], "elements": "O Si O Si O O O Si O O Si Si O O Si Si O Si O Si O O O O O O Si O O Si Si O Si O O O O O O O O O Si O Si Si Si Si O O O O O O O O Si Si O O O O Si Si O O Si O O O O Si O O Hf O Hf O O O O O O O Hf Hf O Hf O O O O O O O O O O O Hf O Hf O O O Hf Hf O Hf O Hf O O O O Hf O O O O O Hf Hf Hf O Hf O Hf O O O O O Hf Hf O Hf Hf Hf O Hf O Hf O P O B P B B O O O O O O O O O O O O B O B B", "tags": "1001101011100111000101100011100111001000000110010111100010001011001111101211211111111112221221112222222121112221222121212221111122212112222111221111111111111111111111", "positions_angstrom": [[5.957, 1.384, 12.042], [8.084, 5.656, 6.525], [2.458, 1.23, 7.722], [1.599, 2.084, 10.917], [4.059, 6.089, 9.851], [4.621, 7.228, 5.43], [2.272, 3.071, 9.801], [8.967, 0.831, 7.11], [4.003, 7.42, 12.124], [5.762, 8.097, 10.304], [3.75, 3.593, 12.347], [7.81, 8.662, 6.727], [7.625, 8.585, 8.36], [8.389, 6.701, 10.618], [3.186, 6.357, 11.197], [6.585, 9.178, 9.451], [8.011, 5.58, 8.154], [2.859, 3.557, 5.692], [8.404, 7.239, 6.198], [8.211, 6.926, 12.225], [5.014, 1.647, 7.168], [9.918, 9.903, 10.882], [0.001, 2.303, 11.109], [6.356, 9.006, 6.095], [0.539, 3.223, 7.89], [4.599, 8.04, 7.894], [6.251, 2.652, 11.08], [9.525, 4.475, 10.168], [6.619, 6.977, 12.507], [5.016, 5.669, 5.844], [3.93, 6.607, 8.32], [7.301, 10.105, 10.572], [1.24, 7.378, 9.164], [2.988, 5.015, 12.101], [9.648, 1.973, 6.161], [4.716, 5.544, 7.422], [1.562, 0.631, 10.207], [10.43, 6.488, 8.878], [6.643, 5.344, 5.76], [5.637, 10.237, 8.684], [2.336, 6.854, 8.078], [2.965, 3.714, 7.304], [6.07, 1.26, 8.315], [7.792, 3.058, 11.369], [5.501, 7.966, 11.908], [10.417, 3.417, 6.371], [4.815, 8.59, 6.364], [9.5, 9.77, 12.432], [9.85, 0.458, 8.404], [0.254, 10.149, 13.379], [8.72, 5.807, 13.235], [2.626, 2.394, 12.147], [1.788, 7.017, 10.678], [3.967, 4.629, 5.098], [7.546, 1.38, 7.668], [0.984, 8.976, 8.97], [6.801, 0.018, 12.073], [3.644, 0.997, 6.58], [3.87, 9.921, 6.149], [9.304, 4.615, 6.141], [5.058, 3.691, 11.378], [1.226, 3.705, 5.389], [9.051, 5.825, 9.417], [9.374, 3.432, 11.382], [8.76, 9.914, 6.322], [3.258, 1.998, 5.333], [0.288, 10.294, 9.586], [5.747, 9.409, 12.609], [6.038, 2.281, 9.535], [9.835, 3.81, 12.89], [3.22, 7.615, 18.306], [2.073, 2.758, 8.256], [3.552, 1.724, 15.233], [3.214, 9.091, 22.081], [2.356, 1.097, 16.582], [10.39, 5.467, 17.884], [1.462, 7.977, 22.366], [8.465, 7.648, 20.272], [3.164, 4.822, 18.279], [1.226, 10.301, 19.673], [8.712, 9.127, 16.633], [8.23, 2.564, 20.242], [6.188, 1.803, 17.802], [5.002, 5.039, 20.168], [3.15, 1.01, 19.748], [3.323, 6.301, 19.732], [4.756, 10.33, 20.034], [10.213, 0.064, 23.469], [8.461, 4.162, 23.895], [4.96, 4.161, 23.902], [3.259, 2.384, 18.286], [8.464, 1.356, 23.844], [1.464, 9.416, 23.893], [5.119, 7.64, 20.106], [9.585, 0.398, 17.832], [1.546, 7.924, 20.286], [10.212, 9.092, 22.08], [8.461, 9.414, 23.895], [4.962, 6.604, 23.845], [3.214, 5.311, 23.471], [10.209, 1.314, 21.884], [3.214, 0.061, 23.472], [1.459, 6.606, 23.838], [8.463, 0.056, 20.08], [1.458, 1.357, 23.841], [9.97, 1.366, 19.6], [10.278, 6.435, 19.734], [8.738, 5.047, 20.149], [6.712, 0.062, 23.471], [3.215, 3.842, 22.08], [8.46, 2.726, 22.369], [3.324, 10.369, 17.924], [6.708, 3.843, 22.082], [3.214, 1.315, 21.889], [4.963, 9.413, 23.898], [1.397, 3.822, 18.476], [6.707, 6.565, 21.889], [10.484, 8.4, 18.753], [6.71, 9.093, 22.079], [1.425, 5.323, 20.024], [10.212, 6.564, 21.885], [8.461, 7.977, 22.369], [6.711, 5.311, 23.473], [8.874, 4.585, 16.798], [4.997, 2.364, 20.166], [8.473, 9.056, 18.628], [7.344, 5.878, 16.106], [4.685, 8.892, 18.41], [1.465, 4.164, 23.895], [3.213, 6.565, 21.887], [4.966, 1.356, 23.847], [5.708, 7.953, 16.655], [8.464, 6.603, 23.839], [4.9, 3.758, 18.551], [6.795, 6.066, 19.86], [10.213, 3.84, 22.08], [4.962, 7.975, 22.37], [1.464, 2.726, 22.368], [10.213, 5.312, 23.468], [9.024, 8.244, 12.643], [6.526, 0.885, 19.777], [6.605, 9.765, 18.516], [4.961, 2.725, 22.372], [6.711, 1.317, 21.887], [6.407, 2.544, 16.434], [8.208, 0.186, 12.845], [8.455, 3.784, 19.437], [6.495, 6.724, 17.05], [4.603, 2.329, 14.692], [0.978, 8.946, 19.527], [4.461, 3.324, 13.785], [1.454, 10.293, 15.429], [7.287, 4.21, 18.653], [9.69, 0.39, 15.381], [5.572, 5.894, 17.974], [7.568, 7.135, 18.158], [5.448, 3.732, 16.56], [9.706, 4.701, 15.075], [1.053, 2.519, 17.005], [5.896, 1.852, 15.129], [9.598, 3.26, 18.599], [7.876, 2.864, 16.251], [9.335, 10.314, 16.562], [1.332, 2.417, 20.066], [0.307, 10.435, 14.72], [9.43, 4.778, 13.748]]}, "structure_after_r2SCAN": {"cell_angstrom": [10.5, 10.5, 29.0], "elements": "O Si O Si O O O Si O O Si Si O O Si Si O Si O Si O O O O O O Si O O Si Si O Si O O O O O O O O O Si O Si Si Si Si O O O O O O O O Si Si O O O O Si Si O O Si O O O O Si O O Hf O Hf O O O O O O O Hf Hf O Hf O O O O O O O O O O O Hf O Hf O O O Hf Hf O Hf O Hf O O O O Hf O O O O O Hf Hf Hf O Hf O Hf O O O O O Hf Hf O Hf Hf Hf O Hf O Hf O P O B P B B O O O O O O O O O O O O B O B B", "tags": "1001101011100111000101100011100111001000000110010111100010001011001111101211211111111112221221112222222121112221222121212221111122212112222111221111111111111111111111", "positions_angstrom": [[5.809, 1.355, 11.981], [8.084, 5.656, 6.525], [2.458, 1.23, 7.722], [1.53, 2.129, 10.914], [4.047, 6.093, 9.852], [4.621, 7.228, 5.43], [2.233, 3.098, 9.802], [8.967, 0.831, 7.11], [4.009, 7.408, 12.125], [5.767, 8.088, 10.304], [3.651, 3.627, 12.334], [7.81, 8.662, 6.727], [7.625, 8.585, 8.36], [8.405, 6.822, 10.576], [3.165, 6.38, 11.188], [6.579, 9.173, 9.445], [8.011, 5.58, 8.154], [2.859, 3.557, 5.692], [8.404, 7.239, 6.198], [8.207, 7.005, 12.183], [5.014, 1.647, 7.168], [9.925, 9.95, 10.911], [-0.048, 2.381, 11.175], [6.356, 9.006, 6.095], [0.539, 3.223, 7.89], [4.599, 8.04, 7.894], [6.141, 2.646, 11.059], [9.444, 4.536, 10.27], [6.613, 6.89, 12.472], [5.016, 5.669, 5.844], [3.93, 6.607, 8.32], [7.28, 10.115, 10.563], [1.238, 7.381, 9.155], [2.9, 5.044, 12.074], [9.648, 1.973, 6.161], [4.716, 5.544, 7.422], [1.51, 0.684, 10.193], [10.43, 6.488, 8.878], [6.643, 5.344, 5.76], [5.637, 10.237, 8.684], [2.336, 6.854, 8.078], [2.965, 3.714, 7.304], [6.07, 1.26, 8.315], [7.685, 3.033, 11.318], [5.514, 7.93, 11.907], [10.417, 3.417, 6.371], [4.815, 8.59, 6.364], [9.391, 9.894, 12.428], [9.85, 0.458, 8.404], [0.041, 10.257, 13.504], [8.926, 5.965, 13.143], [2.553, 2.414, 12.145], [1.78, 7.059, 10.673], [3.967, 4.629, 5.098], [7.546, 1.38, 7.668], [0.984, 8.976, 8.97], [6.732, 0.043, 12.042], [3.644, 0.997, 6.58], [3.87, 9.921, 6.149], [9.304, 4.615, 6.141], [4.979, 3.706, 11.399], [1.226, 3.705, 5.389], [9.037, 5.858, 9.427], [9.25, 3.437, 11.435], [8.76, 9.914, 6.322], [3.258, 1.998, 5.333], [0.275, 10.294, 9.585], [5.788, 9.362, 12.621], [5.95, 2.302, 9.509], [9.505, 3.728, 13.02], [2.579, 7.845, 18.379], [2.073, 2.758, 8.256], [2.945, 2.085, 15.233], [2.566, 9.295, 22.151], [1.83, 1.43, 16.651], [9.75, 5.681, 17.947], [0.813, 8.181, 22.436], [7.81, 7.858, 20.334], [2.553, 5.048, 18.367], [0.606, 10.505, 19.734], [8.072, 9.347, 16.678], [7.602, 2.776, 20.314], [5.608, 1.998, 17.969], [4.378, 5.263, 20.239], [2.523, 1.219, 19.82], [2.69, 6.526, 19.802], [4.106, 10.522, 20.126], [9.564, 0.268, 23.539], [7.812, 4.366, 23.965], [4.311, 4.365, 23.973], [2.635, 2.623, 18.37], [7.815, 1.56, 23.914], [0.816, 9.62, 23.963], [4.482, 7.853, 20.162], [8.993, 0.622, 17.85], [0.907, 8.133, 20.354], [9.563, 9.295, 22.15], [7.812, 9.617, 23.965], [4.313, 6.808, 23.916], [2.565, 5.515, 23.541], [9.56, 1.518, 21.954], [2.566, 0.264, 23.542], [0.81, 6.809, 23.908], [7.845, 0.272, 20.122], [0.809, 1.561, 23.912], [9.337, 1.576, 19.631], [9.632, 6.64, 19.794], [8.107, 5.251, 20.222], [6.064, 0.266, 23.541], [2.566, 4.045, 22.15], [7.812, 2.93, 22.439], [2.761, 10.639, 17.982], [6.06, 4.046, 22.152], [2.565, 1.518, 21.959], [4.314, 9.616, 23.968], [0.791, 4.052, 18.55], [6.058, 6.769, 21.959], [9.838, 8.616, 18.832], [6.061, 9.297, 22.149], [0.778, 5.538, 20.091], [9.563, 6.768, 21.955], [7.812, 8.181, 22.439], [6.062, 5.514, 23.543], [8.278, 4.749, 16.842], [4.353, 2.567, 20.248], [7.836, 9.271, 18.67], [6.745, 6.059, 16.171], [4.051, 9.108, 18.455], [0.816, 4.367, 23.965], [2.565, 6.769, 21.958], [4.317, 1.559, 23.918], [5.106, 8.144, 16.698], [7.815, 6.806, 23.909], [4.296, 3.98, 18.639], [6.172, 6.291, 19.921], [9.564, 4.044, 22.15], [4.313, 8.178, 22.44], [0.815, 2.93, 22.438], [9.564, 5.515, 23.538], [8.824, 8.406, 12.639], [5.884, 1.064, 19.885], [5.967, 9.956, 18.61], [4.312, 2.928, 22.442], [6.062, 1.52, 21.958], [5.819, 2.672, 16.577], [8.128, 0.368, 12.775], [7.816, 3.991, 19.507], [5.89, 6.92, 17.101], [4.131, 2.462, 14.773], [0.344, 9.157, 19.592], [4.292, 3.387, 13.806], [0.996, 10.486, 15.65], [6.647, 4.419, 18.737], [9.227, 0.463, 15.392], [4.961, 6.095, 18.023], [6.954, 7.342, 18.208], [4.863, 3.867, 16.641], [9.161, 4.748, 15.147], [0.456, 2.8, 17.042], [5.299, 1.847, 15.367], [8.952, 3.47, 18.655], [7.276, 3.008, 16.361], [8.773, 10.492, 16.588], [0.694, 2.622, 20.125], [-0.083, 10.558, 14.836], [9.189, 4.803, 13.787]]}, "run_times": ["melt and quench of 2 cells with the learned potential PET-MAD, 64 runs (166 atoms): 1,981 to 5,864 s each on 4 vCPUs (AMD EPYC, Intel Xeon).", "r²SCAN relaxation, 127 runs (166 atoms): 99 to 917 s each on 16 vCPUs (AMD EPYC, Intel Xeon).", "HSE06 single point, 4 runs (166 atoms): 399 to 1,049 s each on 16 vCPUs (AMD EPYC, Intel Xeon)."]}